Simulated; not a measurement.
{"formula": "Ta3Nb4Rh", "space_group": "P4/mmm", "property": "optical response and colour of a metal", "method": {"name": "r²SCAN", "program": "dft", "known_error": "In our tests on 21 metals, its reflectance near 633 nm missed the measured one by 4 percentage points in the median, but by 19 to 28 in copper, TiN and AuAl₂, and in an earlier test by 38 in VN."}, "notes": ["The spectrum is that of independent particles, without local fields or spin–orbit coupling. The free electrons' damping isn't calculated, but taken as 0.1 eV. The transitions between bands are smeared by 0.1 eV, and their lifetimes, which would smooth peaks and dips, are left out.", "A reflectance is a flat surface's at normal incidence, and the colour is that of its mirror reflection in daylight. They and ε are means over polarisations. The film is free-standing and has that mean ε, and the sunlight is AM1.5G. The sphere is far smaller than the wavelength, and a value for a range is a mean over photon energy.", "The lowest plasmon is taken as the first energy at which ε₁ rises through zero with an ε₂ under 2, or under 5 if that zero is sharp. The strongest peak of energy loss can lie far higher. Over 8 eV ε₁ often grazes zero, so the plasmon can be many eV wide, and another zero could have counted. Its energy hasn't been tested against measurement."], "structure": {"cell": {"a": 3.272, "c": 13.044}, "sites": [["Ta", "1a", 0, 0, 0], ["Ta", "2g", 0, 0, 0.2541], ["Nb", "2h", 0.5, 0.5, 0.1297], ["Nb", "2h", 0.5, 0.5, 0.3807], ["Rh", "1b", 0, 0, 0.5]], "relaxed_in": "r²SCAN", "starting_structure": "a calculated one from the Alexandria database"}, "values": {"unscreened_plasma_energy_of_free_electrons_eV": 5.89, "least_unscreened_plasma_energy_over_polarisations_eV": 4.65, "polarisation_of_plasmon_and_onset": "across c", "lowest_plasmon_eV": 21.52, "interband_onset_eV": null, "reflectance_percent": {"450 nm": 50, "550 nm": 63, "633 nm": 67, "650 nm": 68}, "permittivity_at_633_nm": {"ε1": -12, "ε2": 23}, "interband_ε2": {"0.5 eV": 115, "0.75 eV": 72, "1 eV": 54, "1.25 eV": 48, "1.5 eV": 32, "2 eV": 22, "3 eV": 16, "5 eV": 15}, "plasmonic_quality_−ε1/ε2_at_633_nm": 0.52, "colour_CIELAB": {"L*": 83, "a*": 0, "b*": 11, "C*": 11}, "sunlight_absorbed_by_an_opaque_piece_percent": 31, "daylight_through_a_10_nm_film_percent": 22, "width_of_hyperbolic_range_eV": 0.0, "absorption_of_a_small_sphere_in_water_um2_per_um3": {"400 to 700 nm": 15, "700 to 1350 nm": 3.1}, "mean_interband_ε2_from_800_to_2500_nm": 60}, "ground_state": {"method": "r²SCAN", "program": "dft", "energy_above_hull_meV_per_atom": 68, "magnetic_order": "none"}, "notes_on_the_results": {"notes": ["The free electrons' plasma energy is 5.89 eV (6.4 across c and 4.7 along c). The plasmon is given for light polarised across c, where the crystal conducts best. That polarisation's ε₁ first rises through zero at 2.93 eV, but with an ε₂ of 16 that is too damped to count as a plasmon. The lowest zero that is sharp, or has little loss, is the plasmon at 21.52 eV.", "For light polarised across c, the ε₂ of the transitions between bands is already over 1 at 0.3 eV, the lowest energy that is looked at, so no onset is given. A clear window, in which it stays under 1 just above the plasmon, is looked for only where the plasmon lies under 5 eV.", "The absorption of a small sphere of it in water has no strong, clear peak between 0.5 and 5 eV, but rises to 35 μm² per μm³ by 5 eV. The sphere's plasmon needs ε₁ near −3.5 and a small ε₂.", "From 3.05 eV to 4.30 eV, ε₁ is negative for one polarisation and positive for another, and that is the widest of several such stretches. But to count as hyperbolic it has to be larger in size than ε₂ in both, and no such range is 0.05 eV wide. Within that stretch it comes nearest at 3.84 eV, where ε is −2.0 + 15i across c and 2.6 + 16i along c."]}, "run_times": {"this_property": ["r²SCAN single point with independent-particle optics (8 atoms, 484 k-points, 242-point k-mesh for the optics, 139 bands, k·p interpolation between the k-points): 88 s on 4 vCPUs (Intel Xeon)."]}}